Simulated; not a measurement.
{"formula": "LaRh4Bi", "space_group": "F-43m", "property": "optical response and colour of a metal", "method": {"name": "r²SCAN", "program": "dft", "known_error": "In our tests on 21 metals, its reflectance near 633 nm missed the measured one by 4 percentage points in the median, but by 19 to 28 in copper, TiN and AuAl₂, and in an earlier test by 38 in VN."}, "notes": ["The spectrum is that of independent particles, without local fields or spin–orbit coupling. The free electrons' damping isn't calculated, but taken as 0.1 eV. The transitions between bands are smeared by 0.1 eV, and their lifetimes, which would smooth peaks and dips, are left out.", "A reflectance is a flat surface's at normal incidence, and the colour is that of its mirror reflection in daylight. They and ε are means over polarisations. The film is free-standing and has that mean ε, and the sunlight is AM1.5G. The sphere is far smaller than the wavelength, and a value for a range is a mean over photon energy. The dip is the lowest clear local minimum from 390 to 750 nm, and its place is only rough.", "r²SCAN misplaces the f levels of La, so the transitions from or to them are unreliable.", "The lowest plasmon is taken as the first energy at which ε₁ rises through zero with an ε₂ under 2, or under 5 if that zero is sharp. The strongest peak of energy loss can lie far higher. Over 8 eV ε₁ often grazes zero, so the plasmon can be many eV wide, and another zero could have counted. Its energy hasn't been tested against measurement."], "structure": {"cell": {"a": 7.607}, "sites": [["La", "4a", 0, 0, 0], ["Rh", "16e", 0.6237, 0.6237, 0.6237], ["Bi", "4c", 0.25, 0.25, 0.25]], "relaxed_in": "r²SCAN", "starting_structure": "a calculated one from the Alexandria database"}, "values": {"unscreened_plasma_energy_of_free_electrons_eV": 3.54, "lowest_plasmon_eV": 10.69, "interband_onset_eV": null, "reflectance_percent": {"450 nm": 53, "550 nm": 67, "633 nm": 68, "650 nm": 67}, "permittivity_at_633_nm": {"ε1": -12, "ε2": 27}, "dip_in_reflectance": {"wavelength_nm": 400, "reflectance_percent": 48}, "interband_ε2": {"0.5 eV": 130, "0.75 eV": 89, "1 eV": 58, "1.25 eV": 56, "1.5 eV": 48, "2 eV": 26, "3 eV": 13, "5 eV": 10}, "plasmonic_quality_−ε1/ε2_at_633_nm": 0.44, "colour_CIELAB": {"L*": 84, "a*": 0, "b*": 11, "C*": 11}, "sunlight_absorbed_by_an_opaque_piece_percent": 33, "daylight_through_a_10_nm_film_percent": 21, "absorption_of_a_small_sphere_in_water_um2_per_um3": {"400 to 700 nm": 15, "700 to 1350 nm": 2.9}, "mean_interband_ε2_from_800_to_2500_nm": 73}, "ground_state": {"method": "r²SCAN", "program": "dft", "energy_above_hull_meV_per_atom": 101, "magnetic_order": "none"}, "notes_on_the_results": {"notes": ["The mean ε₁ first rises through zero at 0.28 eV, but with an ε₂ of 122 that is too damped to count as a plasmon. The lowest zero that is sharp, or has little loss, is the plasmon at 10.69 eV.", "Up to 8 eV, the mean ε₂ of the transitions between bands has a local peak of 131 at 0.6 eV. It is already over 1 at 0.3 eV, the lowest energy that is looked at, so no onset is given. A clear window, in which it stays under 1 just above the plasmon, is looked for only where the plasmon lies under 5 eV.", "The absorption of a small sphere of it in water has no strong, clear peak between 0.5 and 5 eV, but rises to 50 μm² per μm³ by 5 eV. The sphere's plasmon needs ε₁ near −3.5 and a small ε₂.", "The remaining notes are on the crystal's structure and ground state.", "Spin–orbit coupling takes the ground state's density of states at the Fermi level from 0.48 to 0.61 per eV per atom."]}, "run_times": {"this_property": ["r²SCAN single point with independent-particle optics (6 atoms, 8×8×8 k-mesh, 113 bands, k·p interpolation between the k-points): 43 s on 4 vCPUs (AMD EPYC)."]}}